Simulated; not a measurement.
{"material": "Rh(111) on TiSi₂(111) (C49 structure)", "family": "metal films on ceramics with which they would react", "design": {"metal": "Rh(111)", "substrate": "C49-TiSi2(111)"}, "interface": "Rh(111) on TiSi₂(111) (C49 structure)", "metal_structure": "fcc", "model": "A clean film on a clean face, at 0 K. It is strained to a common cell with at least six of its atoms to a layer, and never to a smaller one or a multiple of that, even where the two lattices match, so it usually meets the face at many different sites. The work of adhesion is the work to part them, or twice the metal's surface energy if that is less. The contact angle follows from it by the Young–Dupré equation.", "method": "r²SCAN+rVV10 with PAW at 450 eV, in the DFT code. The learned potential PET-MAD searched for the face's reconstruction and the film's placing, and DFT relaxed the lowest that it found, with the ceramic's lower half held and the film's outer layers rigid. There is no dipole correction. The metal's surface energy is for the film's own strain, by r²SCAN+rVV10, with its own PAW datasets and a smooth cutoff centred on 450 eV. The crystal was strained in the plane as the film is, and its planes' spacing was relaxed. A slab of eight such planes, with one cell in the plane and so no room to reconstruct, was relaxed along its normal, and counted from that crystal. Left free, its planes had moved sideways by under 0.5 Å. With no strain that method gives 2.67 J/m², against 2.67 at 450 eV in the DFT code. Each material's crystal, the ceramic's surface energy and an insulator's band edges were calculated once beforehand, and aren't among this design's timed runs. The crystals and edges are from the DFT code, and a surface energy whose method isn't given above is from the DFT code.", "check_against_measurements": {"summary": "This method failed its check. On 45 pairs that would react, changes in the work of adhesion were 1.3 J/m² from those of liquid drops, mostly read at second hand, where 0.45 was allowed and predicting none gives 0.94. Under half of the large changes had the right sign. The drops' works were divided by 0.78, for temperature. A real drop lies on the products of its reaction, while this film lies on the unreacted crystal. The angle was not scored, and the height and any barrier are unchecked.", "properties": {}}, "caution": "Some of these results are doubtful; see the notes after them.", "work_of_adhesion_J_per_m2": 4.42, "work_to_part_J_per_m2": 4.42, "work_to_part_before_sides_relax_J_per_m2": 4.92, "work_to_part_by_PET_MAD_J_per_m2": 3.87, "given_back_as_sides_relax_J_per_m2": {"film": 0.33, "ceramic": 0.17}, "contact_angle_degrees": 42, "metal_surface_energy_J_per_m2": 2.55, "ceramic_surface_energy_mean_of_both_faces_J_per_m2": 1.95, "first_layer_above_highest_ceramic_atom_angstrom": 1.69, "first_layer_to_nearest_ceramic_atom": {"Rh–Si": {"least_angstrom": 2.29, "mean_angstrom": 2.36, "film_atoms": 6, "film_atoms_near_the_least": 6, "near_means_within_angstrom": 0.35}, "Rh–Ti": {"least_angstrom": 2.75, "mean_angstrom": 3.19, "film_atoms": 6, "film_atoms_near_the_least": 4, "near_means_within_angstrom": 0.35}}, "in_the_top_angstrom_of_a_cell_of_the_bare_face": "3 Si and 1 Ti", "area_angstrom2": 34.3, "film_principal_strains": [-0.0157, -0.065], "angle_as_laid_between_film_shortest_in_plane_bond_and_face_shortest_repeat_degrees": 0.0, "k_mesh": [5, 4, 1], "crystals": ["TiSi₂ is indexed in Cmcm, with a = 3.521 Å, b = 13.469 Å, c = 3.562 Å, as DFT relaxed it. It started from the Materials Project's entry mp-1077503, which PET-MAD relaxed first."], "structure_relaxed_by_PET_MAD": {"cell_angstrom": [[0.891, 4.929, 0.0], [-6.961, 0.0, 0.0], [0.0, 0.0, 28.535]], "elements": ["Si", "Ti", "Ti", "Si", "Si", "Si", "Si", "Ti", "Ti", "Si", "Si", "Si", "Si", "Ti", "Ti", "Si", "Si", "Si", "Si", "Ti", "Ti", "Si", "Si", "Si", "Rh", "Rh", "Rh", "Rh", "Rh", "Rh", "Rh", "Rh", "Rh", "Rh", "Rh", "Rh", "Rh", "Rh", "Rh", "Rh", "Rh", "Rh", "Rh", "Rh", "Rh", "Rh", "Rh", "Rh"], "positions_angstrom": [[-6.299, 2.991, 5.5], [-0.333, 0.614, 5.846], [-3.916, 3.774, 6.572], [-4.792, 1.391, 6.356], [-1.493, 4.621, 7.154], [-1.939, 2.167, 7.19], [-6.308, 0.433, 8.098], [0.478, 2.98, 8.179], [-3.852, 1.244, 8.912], [-3.904, 3.794, 9.05], [-1.472, 2.079, 9.744], [-1.036, 4.545, 9.746], [-5.506, 2.823, 10.509], [-6.504, 0.46, 10.683], [-2.951, 3.617, 11.43], [-4.028, 1.245, 11.503], [-0.59, 4.474, 12.162], [-1.049, 2.006, 12.226], [-5.48, 0.315, 13.283], [-5.561, 2.852, 13.007], [-2.953, 1.075, 13.835], [-3.18, 3.617, 14.29], [-0.276, 1.807, 14.563], [-0.283, 4.26, 14.473], [-5.227, 4.028, 15.69], [-4.784, 6.494, 16.339], [-7.34, 5.664, 16.331], [-2.807, 4.856, 16.282], [-6.848, 8.12, 16.474], [-2.362, 7.299, 16.304], [-3.859, 3.747, 18.563], [-3.385, 6.203, 18.652], [-5.846, 5.372, 18.532], [-8.336, 4.567, 18.663], [-5.395, 7.845, 18.633], [-7.897, 7.028, 18.66], [-2.367, 3.469, 20.848], [-1.922, 5.934, 20.848], [-4.391, 5.112, 20.848], [-6.859, 4.29, 20.848], [-3.945, 7.577, 20.848], [-6.414, 6.755, 20.848], [-5.362, 4.017, 23.035], [-4.917, 6.481, 23.035], [-7.385, 5.66, 23.035], [-2.893, 4.838, 23.035], [-6.94, 8.124, 23.035], [-2.448, 7.303, 23.035]]}, "structure_relaxed_by_DFT": {"cell_angstrom": [[0.891, 4.929, 0.0], [-6.961, 0.0, 0.0], [0.0, 0.0, 28.535]], "elements": ["Si", "Ti", "Ti", "Si", "Si", "Si", "Si", "Ti", "Ti", "Si", "Si", "Si", "Si", "Ti", "Ti", "Si", "Si", "Si", "Si", "Ti", "Ti", "Si", "Si", "Si", "Rh", "Rh", "Rh", "Rh", "Rh", "Rh", "Rh", "Rh", "Rh", "Rh", "Rh", "Rh", "Rh", "Rh", "Rh", "Rh", "Rh", "Rh", "Rh", "Rh", "Rh", "Rh", "Rh", "Rh"], "positions_angstrom": [[-6.299, 2.991, 5.5], [-0.333, 0.614, 5.846], [-3.916, 3.774, 6.572], [-4.792, 1.391, 6.356], [-1.493, 4.621, 7.154], [-1.939, 2.167, 7.19], [-6.308, 0.433, 8.098], [0.478, 2.98, 8.179], [-3.852, 1.244, 8.912], [-3.904, 3.794, 9.05], [-1.472, 2.079, 9.744], [-1.036, 4.545, 9.746], [-5.481, 2.809, 10.516], [-6.496, 0.444, 10.684], [-2.961, 3.617, 11.441], [-4.009, 1.243, 11.528], [-0.588, 4.462, 12.17], [-1.056, 1.993, 12.226], [-5.476, 0.306, 13.235], [-5.583, 2.836, 13.006], [-2.947, 1.06, 13.891], [-3.221, 3.612, 14.291], [-0.268, 1.784, 14.566], [-0.265, 4.217, 14.488], [-5.195, 4.022, 15.728], [-4.761, 6.48, 16.344], [-7.306, 5.642, 16.341], [-2.775, 4.828, 16.33], [-6.804, 8.097, 16.493], [-2.334, 7.282, 16.307], [-3.845, 3.731, 18.588], [-3.366, 6.187, 18.621], [-5.825, 5.362, 18.555], [-8.315, 4.55, 18.657], [-5.385, 7.83, 18.648], [-7.887, 7.016, 18.64], [-2.354, 3.457, 20.844], [-1.909, 5.922, 20.844], [-4.378, 5.1, 20.844], [-6.846, 4.279, 20.844], [-3.932, 7.565, 20.844], [-6.401, 6.744, 20.844], [-5.349, 4.005, 23.031], [-4.904, 6.47, 23.031], [-7.372, 5.648, 23.031], [-2.88, 4.827, 23.031], [-6.927, 8.113, 23.031], [-2.435, 7.291, 23.031]]}, "notes_on_the_results": {"warnings": ["The ceramic itself would cleave for less than the work of adhesion, at 3.91 J/m².", "To fit the cell, the film's area is reduced by over 5%. The metal's surface energy is that strained film's. The comparison with measurements used unstrained ones, so it doesn't test this one.", "The work to part, the contact angle and any cap on the work of adhesion are the strained film's too. A thick film or a drop would shed the strain, and its values would need a less strained cell.", "By PET-MAD's energies of known phases, these two would react, by 0.63 eV an atom. This is their contact before any new phase has grown."]}, "run_times": ["search of a film's placings with PET-MAD (48 atoms): 44 s on 16 vCPUs (Intel Xeon).", "r²SCAN+rVV10 relaxation of a slab, 5 runs (24 to 48 atoms): 34 to 115 s each on 16 vCPUs (AMD EPYC, Intel Xeon).", "r²SCAN+rVV10 relaxation of a metal's crystal and slab, 4 runs (8 atoms): 26 to 64 s each on 16 vCPUs (AMD EPYC, Intel Xeon)."]}